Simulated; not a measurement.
{"material": "amorphous Al₅₈La₃₆B₆ oxynitride with 39% N", "family": "silicate glasses and oxynitrides", "design": {"base": "Al", "second": "La", "second_percent": 36, "third": "B", "third_percent": 6, "fourth": null, "fourth_percent": 0, "nitrogen": 39}, "nominal_atomic_percent": {"Al": 25.72, "B": 2.66, "La": 15.96, "N": 21.71, "O": 33.95}, "method": "One cell of this glass, which learned potentials quenched from the melt and DFT then relaxed. One cell's values scatter about the glass's. Springs kept the hot anions from pairing. So fast a quench leaves more disorder than a real glass has, and the composition may really crystallise or unmix. VASP then calculated the cells in r²SCAN+rVV10 at one k-point, without spin. A cell counts as relaxed if no force is over 0.15 eV/Å. A learned potential proposes how the ions follow a strain or a field, and directions in which it slides are pinned. That can leave one cell's modulus a fifth too high. The moduli are Voigt's averages, an upper bound. Neighbours are counted within 1.32 times the cation's usual distance to its three nearest anions, and their means are over the cations. The mean bond length averages each kind of bond's median. The formation energy is from the elements' crystals and molecules, whose runs had their own cutoff and k-meshes, with no correction. The electrons' responses are plain r²SCAN's. The spectrum is of independent electrons on a finer mesh, with the empty bands raised by HSE06's shift. Tauc's line is fitted where α is 30,000 to 200,000 per cm, and no gap is given where it ends well below the cells' lowest transitions. The index is at 633 nm, from ε∞ in a finite field, with that spectrum's dispersion.", "check_against_measurements": {"summary": "Against measurements on dense films and bulk glasses of oxides and oxynitrides, this method's mean error, and its root-mean-square error in a change, were: density 1% low and 5% (45 cases); Young's modulus 18% low and 21% (29 cases); index 1% high and 3% (34 cases); dielectric constant κ 3% low and 37% (76 cases); Tauc gap 13% low and 23% (31 cases, and 1 with no value). Over amorphous materials of all sorts, they were 1% high and 2% for 50 bond lengths, and 1% high and 13% for 53 coordination numbers. No formation energy or thermal conductivity was compared.", "properties": {"density": {"bar": "met", "least_change_taken_as_resolved": "12%"}, "Young's modulus": {"bar": "missed, with an error in a change of 21% (23% among films), against a bar of 11% and 64% for predicting no change", "least_change_taken_as_resolved": "26%"}, "refractive index": {"bar": "missed, with an error in a change of 4.1% among films, against a bar of 3.5% and 19% for predicting no change", "least_change_taken_as_resolved": "7%"}, "dielectric constant κ": {"bar": "missed, with an error in a change of 37% (45% among films), against a bar of 15% and 90% for predicting no change", "least_change_taken_as_resolved": "57%"}, "Tauc gap": {"bar": "missed, with an error in a change of 23%, against a bar of 9% and 39% for predicting no change", "least_change_taken_as_resolved": "26%"}, "mean bond length": {"bar": "missed, with an error in a change of 2.7% among films, against a bar of 2% and 22% for predicting no change", "least_change_taken_as_resolved": "4%"}, "mean coordination number": {"bar": "missed, with an error in a change of 13% (15% among films), against a bar of 10% and 69% for predicting no change", "least_change_taken_as_resolved": "17%"}}}, "caution": "Some of these results are doubtful; see the notes after them.", "atoms_in_the_cell": {"Al": 25, "B": 3, "La": 15, "N": 21, "O": 33}, "density_g_per_cm3": 4.461, "youngs_modulus_gpa": 92.135, "mean_coordination": 4.744, "mean_bond_length_angstrom": 2.14, "formation_energy_ev_per_atom": -2.546, "static_dielectric_constant": 18.314, "refractive_index": 2.025, "tauc_gap_ev": 3.769, "bulk_modulus_gpa": 79.745, "shear_modulus_gpa": 35.235, "electronic_dielectric_constant": 3.95, "hse06_gap_between_levels_at_gamma_ev": 3.695, "failures": [], "structure_from_the_learned_potential": {"cubic_cell_side_angstrom": 11.022, "positions_angstrom": {"Al": [[6.382, 2.303, 0.409], [8.038, 7.495, 7.889], [7.771, 7.001, 4.462], [7.097, 8.389, 1.738], [2.058, 0.757, 8.975], [9.522, 1.868, 10.948], [9.463, 10.988, 5.443], [7.885, 1.728, 7.86], [10.963, 3.922, 1.886], [4.965, 7.152, 3.419], [3.417, 9.025, 8.058], [6.516, 9.84, 4.142], [0.935, 6.813, 0.574], [7.539, 10.015, 7.118], [5.46, 7.964, 6.179], [0.975, 10.084, 6.728], [9.556, 6.711, 1.519], [2.772, 8.708, 5.455], [3.154, 2.432, 5.595], [5.648, 1.713, 3.684], [1.059, 0.398, 0.692], [10.431, 1.597, 7.858], [1.13, 3.754, 6.151], [4.095, 10.895, 5.557], [1.093, 0.642, 4.165]], "B": [[3.079, 10.273, 10.555], [5.622, 7.146, 8.845], [10.771, 6.406, 9.203]], "La": [[2.303, 5.34, 3.696], [10.218, 9.38, 9.866], [2.96, 5.973, 7.731], [7.382, 4.202, 2.347], [4.753, 2.506, 8.606], [5.581, 4.364, 5.48], [3.055, 9.03, 2.128], [9.609, 9.776, 2.352], [8.146, 4.546, 9.656], [1.327, 3.595, 9.739], [6.017, 10.027, 10.041], [10.702, 7.191, 6.176], [3.355, 2.041, 1.755], [4.644, 5.978, 0.177], [9.217, 3.463, 5.179]], "N": [[5.612, 2.384, 1.989], [6.796, 6.528, 8.994], [0.531, 0.131, 8.16], [3.183, 7.622, 4.053], [6.202, 7.997, 4.518], [9.667, 6.644, 8.522], [8.509, 7.483, 2.819], [9.167, 1.991, 9.189], [3.37, 10.462, 9.156], [9.153, 1.356, 6.528], [2.136, 10.506, 5.194], [10.648, 8.109, 0.831], [4.251, 9.287, 6.425], [2.006, 1.543, 10.734], [1.811, 8.364, 7.127], [0.352, 5.151, 5.279], [5.353, 7.779, 1.684], [4.399, 7.694, 9.073], [5.132, 10.999, 4.064], [2.977, 4.164, 6.177], [0.904, 6.17, 9.828]], "O": [[2.591, 6.858, 1.147], [8.084, 2.317, 0.764], [6.577, 8.569, 7.393], [6.961, 2.66, 4.432], [8.516, 5.562, 0.666], [0.102, 3.244, 7.492], [8.431, 7.166, 6.129], [2.52, 2.257, 8.22], [4.943, 6.337, 6.582], [6.917, 3.223, 7.653], [6.146, 3.98, 10.754], [10.612, 3.205, 0.325], [4.065, 10.369, 0.48], [4.076, 2.611, 4.116], [1.674, 3.622, 2.184], [10.348, 0.452, 3.995], [4.887, 5.381, 3.353], [1.781, 9.874, 0.023], [7.605, 5.235, 4.543], [6.815, 0.306, 7.987], [3.534, 4.616, 9.519], [7.359, 9.959, 2.618], [0.063, 5.703, 1.757], [9.647, 3.592, 2.987], [4.236, 1.368, 6.464], [10.323, 0.301, 0.471], [1.559, 0.357, 2.419], [1.414, 2.184, 5.098], [7.857, 9.076, 0.229], [5.731, 1.229, 10.261], [10.509, 9.615, 5.874], [8.735, 9.197, 8.154], [7.843, 10.2, 5.366]]}}, "structure_relaxed_by_dft": {"cubic_cell_side_angstrom": 11.038, "positions_angstrom": {"Al": [[6.369, 2.32, 0.394], [8.055, 7.482, 7.914], [7.786, 7.011, 4.473], [7.099, 8.406, 1.744], [2.047, 0.743, 8.992], [9.537, 1.878, 10.936], [9.48, 10.99, 5.434], [7.902, 1.735, 7.866], [10.979, 3.935, 1.873], [4.966, 7.168, 3.426], [3.424, 9.033, 8.079], [6.528, 9.847, 4.164], [0.928, 6.818, 0.586], [7.591, 10.016, 7.144], [5.481, 7.978, 6.2], [0.978, 10.094, 6.739], [9.569, 6.735, 1.558], [2.778, 8.72, 5.469], [3.166, 2.427, 5.588], [5.656, 1.699, 3.694], [1.054, 0.397, 0.707], [10.449, 1.592, 7.839], [1.158, 3.767, 6.148], [4.104, 10.902, 5.576], [1.103, 0.632, 4.172]], "B": [[3.077, 10.322, 10.569], [5.638, 7.183, 8.884], [10.773, 6.39, 9.221]], "La": [[2.323, 5.349, 3.663], [10.275, 9.372, 9.867], [2.964, 5.99, 7.729], [7.38, 4.195, 2.351], [4.716, 2.529, 8.597], [5.589, 4.36, 5.484], [3.066, 9.032, 2.112], [9.584, 9.843, 2.323], [8.144, 4.568, 9.713], [1.304, 3.598, 9.738], [6.01, 10.048, 10.06], [10.72, 7.21, 6.196], [3.381, 2.026, 1.738], [4.632, 5.974, 0.197], [9.233, 3.464, 5.187]], "N": [[5.624, 2.366, 1.994], [6.804, 6.554, 9.04], [0.522, 0.119, 8.174], [3.183, 7.641, 4.059], [6.208, 8.002, 4.527], [9.662, 6.603, 8.54], [8.51, 7.518, 2.83], [9.211, 2.001, 9.171], [3.367, 10.476, 9.172], [9.164, 1.344, 6.523], [2.15, 10.529, 5.221], [10.674, 8.133, 0.869], [4.26, 9.294, 6.446], [2.01, 1.528, 10.737], [1.814, 8.385, 7.149], [0.428, 5.206, 5.303], [5.349, 7.806, 1.692], [4.408, 7.721, 9.109], [5.144, 11.007, 4.089], [3.009, 4.147, 6.219], [0.895, 6.183, 9.854]], "O": [[2.581, 6.843, 1.177], [8.08, 2.355, 0.689], [6.608, 8.579, 7.408], [6.971, 2.659, 4.424], [8.533, 5.582, 0.701], [0.092, 3.238, 7.445], [8.442, 7.139, 6.151], [2.486, 2.243, 8.226], [4.942, 6.351, 6.571], [6.924, 3.226, 7.653], [6.128, 4.021, 10.829], [10.613, 3.228, 0.307], [4.065, 10.409, 0.49], [4.097, 2.619, 4.118], [1.685, 3.644, 2.131], [10.372, 0.44, 3.99], [4.882, 5.396, 3.34], [1.777, 9.904, 0.021], [7.623, 5.237, 4.533], [6.874, 0.286, 8.037], [3.514, 4.598, 9.556], [7.35, 9.975, 2.63], [0.054, 5.716, 1.768], [9.686, 3.58, 2.996], [4.237, 1.366, 6.476], [10.332, 0.32, 0.464], [1.566, 0.333, 2.432], [1.428, 2.199, 5.074], [7.842, 9.113, 0.232], [5.684, 1.27, 10.261], [10.543, 9.628, 5.858], [8.801, 9.175, 8.154], [7.862, 10.196, 5.38]]}}, "notes_on_the_results": {"known_limit": "Over the 6 cells of amorphous Al₅₈La₃₆B₆ oxynitride with 39% N, 4 of the 16 B atoms have only two neighbours. The learned potential's fast quench often leaves such atoms, so boron's coordination here, and the properties that depend on it, needn't be a real glass's. In the comparison with measurements, five of nine films with much La or Zr had a calculated κ of 1.6 to 1.8 times the measured one, though two of LaLuO₃ had a third too little. So a rise in κ that comes from adding either may not be real."}, "run_times": ["melt and quench on the learned potential PET-MAD-S 1.6 (with VASP's single points, to correct its pressure), 6 runs (97 to 99 atoms): 6,796 to 7,215 s each on 4 vCPUs (AMD EPYC).", "r²SCAN+rVV10 relaxation in VASP, 6 runs (97 to 99 atoms): 326 to 1,637 s each on 16 vCPUs (AMD EPYC, Intel Xeon).", "r²SCAN response to a field in VASP, 4 runs (97 atoms): 1,313 to 2,307 s each on 16 vCPUs (AMD EPYC, Intel Xeon).", "r²SCAN+rVV10 force constants in VASP, 4 runs (97 atoms): 756 to 905 s each on 16 vCPUs (AMD EPYC).", "r²SCAN+rVV10 elastic constants in VASP, 6 runs (97 to 99 atoms): 886 to 1,815 s each on 16 vCPUs (AMD EPYC).", "HSE06 levels in VASP, 4 runs (97 atoms): 156 to 326 s each on 16 vCPUs (AMD EPYC).", "r²SCAN optical spectrum in VASP, 4 runs (97 atoms): 703 to 1,294 s each on 16 vCPUs (AMD EPYC, Intel Xeon)."]}